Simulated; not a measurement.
{"formula": "In3AlSb4", "space_group": "P-43m", "property": "doping limits", "method": {"name": "r²SCAN+rVV10 supercells of the charged native defects, at one k-point, corrected for their size, and set against HSE06's band edges", "program": "VASP 6.6.1, with our DFT code for the band edges and the permittivity, and pydefect 0.10.1 for the correction", "known_error": "Where two crystals' limits differed by 0.75 eV or more, the one with the lower value had reached the higher measured carrier density in 26 of 26 p-type pairs, mostly against three oxides, and 36 of 47 n-type ones, and in wide gaps the limits can be too hopeful by 0.7 eV or more."}, "notes": ["A limit is the Fermi level at which the first of these native defects costs nothing, and says nothing of whether a dopant dissolves or is shallow.", "The remaining notes are on the crystal's structure and ground state.", "Without spin–orbit coupling, a narrow gap in r²SCAN+rVV10 of a compound of Sb, Te, Hg or Tl can be too wide as well as too narrow.", "With spin–orbit coupling a gap in r²SCAN+rVV10 is usually too narrow, so it needn't be nearer the real one than the gap without."], "caution": "Some of these results are doubtful; see the notes after them.", "values": {"host_band_gap_eV": 0.84, "p_type_limit_above_valence_band_eV": -0.55, "n_type_limit_below_conduction_band_eV": -0.42, "growth_for_these_limits": "the best for each doping"}, "structure": {"cell": {"a": 6.427}, "sites": [["In", "3c", 0, 0.5, 0.5], ["Al", "1a", 0, 0, 0], ["Sb", "4e", 0.2415, 0.2415, 0.2415]], "relaxed_in": "r²SCAN+rVV10", "starting_structure": "an ordered model of a disordered alloy, made by putting other elements into a structure from the Materials Project or the Crystallography Open Database and relaxing it with the learned potential PET-OMat"}, "ground_state": {"method": "r²SCAN+rVV10", "program": "our DFT code", "energy_above_hull_meV_per_atom": 6, "magnetic_order": "none"}, "notes_on_the_results": {"notes": ["The limits are from vacancies of In, Al and Sb; interstitial In, Al and Sb; the antisites Sb on Al, Sb on In, Al on Sb, In on Sb and In on Al. Net charges are in brackets, with any spin. With its electrons paired, each is taken at its usual charges, or, if it has none, at growing charges of both signs, up to one that is too great for it, and beyond 4 only as far as its ions' full charges lead. Unpaired electrons are tried where one of those states has a level for them. A listed state needn't be the defect's stable one anywhere in the gap, and at a high charge may include carriers that the host traps beside it. The supercell has 48 atoms, and its images lie 11.1 Å apart. There, at one mean-value k-point, away from Γ, VASP relaxed 56 defect structures with PBEsol, and then, with r²SCAN+rVV10, each defect's best at each charge that it held. A relaxation stops, often at its first step in the second functional, once it is predicted to gain under 4 meV more in the first or 8 meV in the second, and that gain is counted. One that runs out of steps may have up to 50 meV left. The size correction (after Kumagai and Oba) uses a static permittivity of 15.2.", "Aligned by the mean electrostatic potential, HSE06's valence-band top lies 0.14 eV below r²SCAN+rVV10's, and its conduction-band bottom 0.10 eV above r²SCAN+rVV10's, whose gap is 0.59 eV with the supercell's settings. These values leave out spin–orbit coupling, which narrows the ground state's gap by 0.21 eV. The chemical potentials are bounded by the crystal's competing phases, calculated in our DFT code with r²SCAN+rVV10 at 0 K. Any lower form of its own formula is ignored. These energies put the crystal 6 meV per atom above its competing phases of other formulas, which is within the functional's error, so it is taken as level with them, which narrows the chemical potentials' range or fixes them.", "p-type limit: −0.55 eV, counted from the valence-band top into the gap, and so inside the band. Only with the Fermi level there would interstitial Al (3+) and Sb on Al (2+) cost nothing. This is with chemical potentials, counted from the elements at 0 K, of −0.13 eV for In, −0.21 eV for Al and −0.27 eV for Sb, in equilibrium with solid InSb from the Materials Project and solid InAlSb₂ from Alexandria.", "In that growth, with the Fermi level at the valence-band top, the formation energies, in the order in which the donors would pin it, are 1.66 eV for interstitial Al (3+), 1.11 eV for Sb on Al (2+), 1.12 eV for Sb on In (2+), 2.08 eV for interstitial In (3+), 1.54 eV for interstitial In (2+, spin 1/2), 1.58 eV for interstitial Al (2+, spin 1/2), 2.59 eV for interstitial Sb (3+), 2.69 eV for the Sb vacancy (3+), 1.38 eV for interstitial In (+), 2.77 eV for interstitial Sb (2+, spin 1/2), 2.78 eV for the Sb vacancy (2+, spin 1/2), 1.40 eV for Sb on Al (+, spin 1/2), 1.42 eV for Sb on In (+, spin 1/2), 1.79 eV for interstitial Al (+), 2.27 eV for the Sb vacancy (+) and 2.56 eV for interstitial Sb (+). Where a defect costs more at a greater charge, by these energies it never takes that charge with the Fermi level in the gap. Interstitial Al (3+) has 4 Sb at 2.77 Å, 2 Al at 3.30 Å and 4 In at 3.33 Å.", "n-type limit: −0.42 eV, counted from the conduction-band bottom into the gap, and so inside the band. Only with the Fermi level there would the Al vacancy (3−) and In on Sb (2−) cost nothing. This is with chemical potentials, counted from the elements at 0 K, of −0.05 eV for In, −0.13 eV for Al and −0.35 eV for Sb, in equilibrium with solid InSb from the Materials Project and solid InAlSb₂ from Alexandria. The limit depends on how stable solid InAlSb₂ really is, for which only a predicted structure was used.", "In that growth, with the Fermi level at the conduction-band bottom, the formation energies, in the order in which the acceptors would pin it, are 1.27 eV for the Al vacancy (3−), 0.85 eV for In on Sb (2−), 1.50 eV for the In vacancy (3−), 1.06 eV for Al on Sb (2−), 2.97 eV for the Sb vacancy (4−, spin 1/2), 2.31 eV for the Sb vacancy (3−), 1.86 eV for the Al vacancy (2−, spin 1/2), 1.95 eV for the In vacancy (2−, spin 1/2), 2.25 eV for the Sb vacancy (2−, spin 1/2), 1.13 eV for In on Sb (−, spin 1/2), 1.49 eV for Al on Sb (−, spin 1/2), 6.21 eV for interstitial Sb (4−, spin 1/2), 5.12 eV for interstitial Sb (3−), 2.11 eV for the Sb vacancy (−), 4.46 eV for interstitial Sb (2−, spin 1/2) and 3.07 eV for interstitial Sb (−). Where a defect costs more at a greater charge, by these energies it never takes that charge with the Fermi level in the gap. Around the Al vacancy (3−), its 4 nearest Sb (at first 2.69 Å away) move about 0.3 Å inwards.", "In on Al (2−) and In on Al (−) are left out, since each doesn't hold that charge here, and gives electrons to the conduction band or to distant atoms. Whether a defect holds a charge was tested only in PBEsol or r²SCAN, so a state that is left out might be held with the Fermi level between r²SCAN's band edge and HSE06's. The n-type limit lies beyond r²SCAN's own band edge, so such a state could pin the Fermi level sooner. A hole or an electron in a wide orbital that is made of a band's own states is taken to move with that band's edge from r²SCAN to HSE06. The formation energies above include that change, which is 0.28 eV for interstitial In (3+), 0.14 eV for the Al vacancy (2−, spin 1/2), 0.14 eV for the In vacancy (2−, spin 1/2) and 0.10 eV for interstitial Sb (4−, spin 1/2).", "The remaining notes are on the crystal's structure and ground state.", "Another structure of this formula, one built by analogy with a form of In₃GaSb₄, in space group I-42m, lies 5 meV per atom below the crystal."]}, "run_times": {"this_property": ["Our DFT code, r²SCAN single point, 2 runs (8 atoms): 11 s (32 k-points) and 18 s (128 k-points) on 4 vCPUs (Intel Xeon).", "Our DFT code, r²SCAN single point with band energies, 3 runs (8 atoms, 5×5×5 k-mesh): from 14 s (bands at 4 k-points) to 20 s (bands at 36 k-points) on 4 vCPUs (Intel Xeon), summing to 49 s.", "Our DFT code, HSE06 single point with band energies (8 atoms, 54 k-points, bands at 2 k-points): 29 s on 16 vCPUs (AMD EPYC).", "Our DFT code, r²SCAN DFPT Γ-point phonons, permittivity and Born charges with their ground state (8 atoms, 128 k-points, 128-point k-mesh for the density and further k-points of its own for the field's response): 39 s on 16 vCPUs (AMD EPYC).", "pydefect, finite-size charge corrections, 89 runs: 2 to 5 s each on 4 vCPUs, summing to 3.4 min.", "Its runs, timed or not, include those on the perfect crystal, and any on an element, but not those behind its hull of competing phases."]}}